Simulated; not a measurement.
{"material": "amorphous Si₀.₆Zn₀.₄O₁.₆ on GaN", "family": "amorphous insulators on GaN and silicon carbide", "design": {"channel": "GaN", "host": "Si", "guest": "Zn", "share": 0.4, "nitrogen": 0}, "what": "one cell of amorphous Si₀.₆Zn₀.₄O₁.₆", "formula": "Zn19O75Si28", "method": "Quenched from the melt with the learned potential PET-MAD, which also gave the vibrations, and relaxed with its cell in r²SCAN (our DFT code). The gap with vibrations is from one snapshot, so its difference from the gap at rest is noisy. A gap is at Γ. It passes over one filled level for every 20 anions, and up to as many empty ones that are spread over fewer than ten atoms. The optical permittivity is from r²SCAN in VASP.", "check_against_measurements": {"summary": "Barriers for holes were compared with 18 photoemission values from three groups, mostly of simple oxides on GaN. A change of insulator within one group's values was 0.63 eV off, against 1.03 eV for predicting no change, but among the metal oxides alone it was hardly better than predicting no change. Barriers for electrons failed the same check (1.6 eV off, no better than no change), and oxynitrides, the interface's own dipole and the other properties are unchecked.", "properties": {"barrier for holes": {"bar": "missed, with an error in a change of 0.63 eV, where 0.5 was allowed and predicting no change gives 1.03", "least_change_taken_as_resolved": "0.65 eV"}}, "failed": {"barrier for electrons": "an error in a change of 1.63 eV, against a bar of 0.50 and 1.60 for predicting no change"}}, "known_limit": "Against 12 measured cases on GaN and SiC, ten of this method's conduction edges were within about 0.8 eV, as often high as low. MgO's was about 3 eV too low, and that of an oxide of Al and Ti 1.5 eV too high. So a change in the barrier for electrons between insulators was no better than predicting none.", "caveats": ["By our own rule, a cell is partly crystallised if its cations' strongest Bragg peak is over half a perfect crystal's. Glassy ones have 0.15 to 0.4 of it, and some lie between.", "The hybrid's gaps of these glasses can miss those of real films by about 2 eV either way. Silica's is 9.9 eV against a measured 8.9 (Afanas'ev and Stesmans, 2000), and MgO's barriers on GaN are 2.3 eV for holes and 0.1 for electrons, against a measured 1.2 and 2.8 (Supardan and colleagues, 2019)."], "quench_ps": 13.8, "partly_crystallised": false, "density_g_cm3": 3.066, "optical_permittivity_zz": 2.448, "gap_ev": {"r2scan": 3.587, "hse06": 4.868, "dielectric_dependent_pbe0": 7.262, "dielectric_dependent_pbe0_with_vibrations": 7.04}, "cations": {"Si": {"anions_around": 4.0, "median_bond_angstrom": 1.622}, "Zn": {"anions_around": 3.737, "median_bond_angstrom": 1.968}}, "largest_force_left_ev_angstrom": 0.06, "structure_from_learned_potential": {"lattice_angstrom": [[12.079, 0.0, 0.0], [0.0, 12.079, 0.0], [0.0, 0.0, 12.079]], "sites_fractional": [["O", 0.9716, 0.5727, 0.0656], ["O", 0.7377, 0.0806, 0.2089], ["O", 0.4038, 0.2881, 0.1837], ["O", 0.3926, 0.9181, 0.3539], ["Si", 0.7181, 0.0908, 0.5514], ["O", 0.6632, 0.757, 0.6719], ["Si", 0.5013, 0.1332, 0.6096], ["O", 0.9581, 0.3647, 0.0401], ["Si", 0.2899, 0.9661, 0.2799], ["O", 0.3802, 0.5857, 0.4286], ["O", 0.5372, 0.2399, 0.5383], ["O", 0.3825, 0.6857, 0.0271], ["Zn", 0.3208, 0.7921, 0.7141], ["O", 0.0268, 0.7317, 0.9279], ["Si", 0.778, 0.9869, 0.9267], ["O", 0.3156, 0.0884, 0.8488], ["Si", 0.7235, 0.4579, 0.8366], ["Si", 0.6637, 0.6296, 0.6427], ["Si", 0.9369, 0.0287, 0.5243], ["Si", 0.0716, 0.9249, 0.3612], ["Zn", 0.5451, 0.9804, 0.9792], ["O", 0.0955, 0.2396, 0.1889], ["Zn", 0.3439, 0.9393, 0.5125], ["Si", 0.278, 0.5714, 0.3428], ["O", 0.0821, 0.741, 0.1312], ["Si", 0.3889, 0.1859, 0.2722], ["Zn", 0.7186, 0.8939, 0.6878], ["O", 0.7721, 0.3603, 0.7602], ["Si", 0.8359, 0.507, 0.4917], ["O", 0.9079, 0.9681, 0.961], ["O", 0.6906, 0.2725, 0.0944], ["Si", 0.4215, 0.171, 0.85], ["O", 0.3947, 0.3013, 0.8602], ["O", 0.3208, 0.0794, 0.2145], ["O", 0.6994, 0.1265, 0.4257], ["O", 0.808, 0.988, 0.5583], ["Zn", 0.4897, 0.6224, 0.8947], ["Si", 0.0872, 0.4793, 0.4852], ["O", 0.383, 0.086, 0.5718], ["O", 0.1623, 0.5581, 0.4053], ["O", 0.4604, 0.7775, 0.4872], ["O", 0.6808, 0.5591, 0.76], ["Zn", 0.4073, 0.3301, 0.4977], ["Si", 0.0237, 0.0123, 0.9095], ["O", 0.7489, 0.1067, 0.9847], ["O", 0.6302, 0.4076, 0.9197], ["O", 0.5043, 0.4861, 0.1645], ["O", 0.2602, 0.6707, 0.2535], ["O", 0.2405, 0.446, 0.7975], ["O", 0.0103, 0.9828, 0.2604], ["O", 0.6054, 0.6374, 0.0169], ["Si", 0.4322, 0.4068, 0.2454], ["Zn", 0.6317, 0.4789, 0.0674], ["O", 0.7868, 0.4716, 0.1412], ["O", 0.1737, 0.7234, 0.7654], ["O", 0.7433, 0.3054, 0.3059], ["O", 0.9954, 0.0593, 0.64], ["O", 0.8197, 0.3845, 0.5467], ["O", 0.2308, 0.8299, 0.9446], ["Zn", 0.6037, 0.2577, 0.9654], ["Zn", 0.0587, 0.0787, 0.1544], ["Si", 0.8847, 0.4779, 0.0388], ["Zn", 0.6045, 0.2633, 0.3844], ["O", 0.7633, 0.1904, 0.6277], ["Zn", 0.4825, 0.6504, 0.1441], ["O", 0.1044, 0.7964, 0.3384], ["Si", 0.0278, 0.1648, 0.7139], ["O", 0.4916, 0.3818, 0.3639], ["O", 0.2641, 0.9163, 0.6423], ["O", 0.5488, 0.596, 0.5777], ["O", 0.965, 0.5355, 0.4854], ["O", 0.6099, 0.8954, 0.3748], ["O", 0.422, 0.7739, 0.8395], ["O", 0.6837, 0.9033, 0.9837], ["Zn", 0.2648, 0.0013, 0.9759], ["O", 0.4528, 0.5069, 0.801], ["Si", 0.5014, 0.8239, 0.3638], ["Si", 0.9794, 0.7065, 0.0515], ["Si", 0.9789, 0.2951, 0.153], ["Zn", 0.1656, 0.2809, 0.3329], ["O", 0.5088, 0.1437, 0.308], ["O", 0.8987, 0.1855, 0.1358], ["O", 0.7925, 0.5073, 0.3629], ["Si", 0.763, 0.1628, 0.1077], ["Zn", 0.8291, 0.1595, 0.3308], ["O", 0.3118, 0.2323, 0.3736], ["Si", 0.17, 0.7652, 0.2261], ["O", 0.9336, 0.1303, 0.4408], ["O", 0.5047, 0.1355, 0.9528], ["Si", 0.4336, 0.6512, 0.5344], ["O", 0.0031, 0.9235, 0.4752], ["O", 0.7665, 0.5953, 0.5621], ["O", 0.861, 0.7583, 0.073], ["Si", 0.8281, 0.3038, 0.6528], ["Zn", 0.1893, 0.3477, 0.6669], ["O", 0.6033, 0.0401, 0.6006], ["Si", 0.3638, 0.7967, 0.9585], ["O", 0.8208, 0.5001, 0.9236], ["O", 0.3408, 0.6583, 0.6284], ["Zn", 0.6227, 0.0309, 0.3081], ["O", 0.079, 0.9184, 0.8304], ["O", 0.2428, 0.8769, 0.1915], ["O", 0.3582, 0.362, 0.6463], ["O", 0.1573, 0.1935, 0.6906], ["Zn", 0.2603, 0.0659, 0.6902], ["O", 0.0081, 0.1265, 0.8416], ["O", 0.761, 0.99, 0.7972], ["O", 0.3103, 0.4627, 0.27], ["Si", 0.1242, 0.7947, 0.8635], ["O", 0.4989, 0.737, 0.2679], ["O", 0.1115, 0.0362, 0.0111], ["Si", 0.8086, 0.4145, 0.269], ["Si", 0.3689, 0.4093, 0.7771], ["O", 0.1961, 0.9873, 0.3762], ["O", 0.4973, 0.1563, 0.7414], ["O", 0.9374, 0.3739, 0.2539], ["Zn", 0.2146, 0.5799, 0.7095], ["O", 0.0951, 0.3532, 0.4464], ["O", 0.4048, 0.9172, 0.0101], ["O", 0.9553, 0.2743, 0.6858], ["O", 0.1312, 0.4847, 0.6112], ["Zn", 0.7171, 0.745, 0.0254]]}, "structure_after_r2scan": {"lattice_angstrom": [[12.03, 0.003, -0.097], [0.003, 12.185, 0.157], [-0.097, 0.157, 11.93]], "sites_fractional": [["O", 0.9745, 0.5715, 0.0676], ["O", 0.7358, 0.0775, 0.2061], ["O", 0.4002, 0.2927, 0.1808], ["O", 0.3916, 0.922, 0.3523], ["Si", 0.7196, 0.0905, 0.5546], ["O", 0.6694, 0.7563, 0.662], ["Si", 0.5036, 0.1321, 0.6135], ["O", 0.9622, 0.3649, 0.041], ["Si", 0.2876, 0.9701, 0.2767], ["O", 0.3771, 0.5819, 0.432], ["O", 0.5384, 0.2395, 0.5411], ["O", 0.3812, 0.6836, 0.0267], ["Zn", 0.3178, 0.7941, 0.7102], ["O", 0.0264, 0.7322, 0.9287], ["Si", 0.7811, 0.9849, 0.928], ["O", 0.3155, 0.0883, 0.8513], ["Si", 0.7262, 0.4572, 0.8341], ["Si", 0.6667, 0.6298, 0.6363], ["Si", 0.9403, 0.0303, 0.5242], ["Si", 0.0716, 0.925, 0.3636], ["Zn", 0.5474, 0.9825, 0.9855], ["O", 0.0947, 0.2351, 0.1948], ["Zn", 0.3398, 0.9472, 0.5092], ["Si", 0.2773, 0.5707, 0.3405], ["O", 0.0787, 0.7423, 0.1364], ["Si", 0.3851, 0.1883, 0.269], ["Zn", 0.7279, 0.888, 0.6876], ["O", 0.7716, 0.3573, 0.7616], ["Si", 0.833, 0.5051, 0.4859], ["O", 0.9111, 0.9673, 0.968], ["O", 0.6929, 0.2695, 0.0893], ["Si", 0.4218, 0.1696, 0.8535], ["O", 0.4, 0.3002, 0.8614], ["O", 0.3174, 0.0834, 0.2091], ["O", 0.6979, 0.1254, 0.4263], ["O", 0.8117, 0.9901, 0.5602], ["Zn", 0.4843, 0.6235, 0.8941], ["Si", 0.087, 0.4777, 0.4851], ["O", 0.3843, 0.0865, 0.5748], ["O", 0.1597, 0.5518, 0.3979], ["O", 0.4551, 0.7755, 0.4855], ["O", 0.6859, 0.5583, 0.7541], ["Zn", 0.4081, 0.331, 0.4992], ["Si", 0.0253, 0.0109, 0.912], ["O", 0.7509, 0.1047, 0.9792], ["O", 0.6318, 0.4109, 0.9185], ["O", 0.5071, 0.4871, 0.1633], ["O", 0.2614, 0.6758, 0.2556], ["O", 0.242, 0.4448, 0.8002], ["O", 0.0066, 0.9785, 0.2594], ["O", 0.6043, 0.6394, 0.0154], ["Si", 0.4308, 0.4087, 0.2425], ["Zn", 0.632, 0.4828, 0.064], ["O", 0.7888, 0.4684, 0.1364], ["O", 0.1716, 0.7248, 0.7659], ["O", 0.7396, 0.3031, 0.3036], ["O", 0.0001, 0.0636, 0.6396], ["O", 0.8156, 0.3846, 0.5456], ["O", 0.2314, 0.8305, 0.9447], ["Zn", 0.5962, 0.2641, 0.9647], ["Zn", 0.055, 0.0776, 0.1542], ["Si", 0.8889, 0.4773, 0.0372], ["Zn", 0.6025, 0.2623, 0.3842], ["O", 0.7649, 0.1898, 0.6291], ["Zn", 0.485, 0.6508, 0.1461], ["O", 0.1095, 0.7987, 0.3451], ["Si", 0.0298, 0.167, 0.7148], ["O", 0.4896, 0.381, 0.3637], ["O", 0.2601, 0.92, 0.6392], ["O", 0.5482, 0.5966, 0.5768], ["O", 0.963, 0.5297, 0.477], ["O", 0.6076, 0.8962, 0.3768], ["O", 0.422, 0.7768, 0.8384], ["O", 0.6851, 0.9041, 0.986], ["Zn", 0.2678, 0.0003, 0.9824], ["O", 0.4537, 0.5072, 0.8026], ["Si", 0.4987, 0.8256, 0.3633], ["Si", 0.9789, 0.7048, 0.0532], ["Si", 0.9788, 0.292, 0.1552], ["Zn", 0.1589, 0.2724, 0.3427], ["O", 0.5064, 0.1453, 0.305], ["O", 0.8989, 0.1836, 0.1347], ["O", 0.788, 0.5041, 0.3559], ["Si", 0.763, 0.1595, 0.1027], ["Zn", 0.8256, 0.1575, 0.3279], ["O", 0.3101, 0.23, 0.3725], ["Si", 0.1694, 0.7691, 0.2293], ["O", 0.9367, 0.1301, 0.4355], ["O", 0.504, 0.1353, 0.9607], ["Si", 0.4305, 0.6505, 0.5354], ["O", 0.0062, 0.9249, 0.4799], ["O", 0.7662, 0.5953, 0.5529], ["O", 0.8598, 0.7538, 0.0732], ["Si", 0.8271, 0.3034, 0.6539], ["Zn", 0.1875, 0.3507, 0.6672], ["O", 0.6055, 0.0401, 0.6057], ["Si", 0.3648, 0.7971, 0.9586], ["O", 0.8262, 0.4998, 0.9187], ["O", 0.3394, 0.6592, 0.6311], ["Zn", 0.6194, 0.032, 0.3083], ["O", 0.0768, 0.9194, 0.8306], ["O", 0.2391, 0.8815, 0.1899], ["O", 0.358, 0.3649, 0.6464], ["O", 0.1594, 0.1965, 0.6936], ["Zn", 0.2597, 0.0668, 0.6906], ["O", 0.0075, 0.1258, 0.8431], ["O", 0.7693, 0.983, 0.796], ["O", 0.3114, 0.4684, 0.264], ["Si", 0.1234, 0.7959, 0.8636], ["O", 0.4953, 0.7431, 0.265], ["O", 0.1147, 0.0342, 0.0141], ["Si", 0.8071, 0.4102, 0.2663], ["Si", 0.3704, 0.4099, 0.778], ["O", 0.1954, 0.9911, 0.3745], ["O", 0.4995, 0.1537, 0.7465], ["O", 0.9362, 0.3672, 0.2567], ["Zn", 0.2132, 0.582, 0.7138], ["O", 0.1024, 0.3499, 0.4595], ["O", 0.4082, 0.9136, 0.0128], ["O", 0.9563, 0.2759, 0.6856], ["O", 0.1288, 0.4907, 0.613], ["Zn", 0.7148, 0.7459, 0.0266]]}, "run_times": ["r²SCAN and HSE06 on the channel's crystal in our DFT code (4 atoms): 11 s on 16 vCPUs (Intel Xeon).", "melt, quench and vibrations of the glass with PET-MAD, 6 runs (122 atoms): 2,697 to 2,878 s each on 4 vCPUs (AMD EPYC).", "r²SCAN relaxation of the glass in our DFT code, 6 runs (122 atoms): 126 to 571 s each on 16 vCPUs (AMD EPYC).", "levels of the glass in our DFT code, once with HSE06 and twice with dielectric-dependent PBE0, 6 runs (122 atoms): 327 to 567 s each on 16 vCPUs (AMD EPYC, Intel Xeon).", "melt and quench of the insulator on the channel with PET-MAD, 10 runs (307 atoms): 1,372 to 2,188 s each on 16 vCPUs (AMD EPYC, Intel Xeon).", "r²SCAN relaxation of the stack in our DFT code, 10 runs (397 atoms): 341 to 829 s each on 16 vCPUs (AMD EPYC, Intel Xeon)."]}